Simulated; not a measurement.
{"formula": "GdTiO3Cl", "space_group": "C2/m", "property": "band gap and magnetic moments under pressure", "method": {"name": "r²SCAN, from cells of slightly less and more volume with the shape and atoms relaxed, at 0 K", "program": "dft", "known_error": "In our tests of r²SCAN on nine mostly stiff crystals without moments, the gap's dE/d ln V was on average 1.0 eV from the measured one and its dE/dP 7 meV per GPa, though a soft crystal's error per GPa can be many times that, and those tests say nothing of a magnet's slopes."}, "notes": ["The remaining notes are on the crystal's structure and ground state.", "In a wide-gap oxide of Ti, V, Nb, Ta, Mo or W, the gap in r²SCAN is typically 0 to 15% below the measured edge of absorption, by our tests.", "r²SCAN can choose the wrong magnetic order, or give one to a crystal that really has none."], "caution": "The crystal's structure or ground state is in some doubt; see the notes after the results.", "structure": {"cell": {"a": 9.748, "b": 3.916, "c": 10.017, "beta": 106.73}, "sites": [["Gd", "4i", 0.2207, 0, 0.2048], ["Ti", "4i", 0.3799, 0, 0.5671], ["O", "4i", 0.1678, 0, 0.4378], ["O", "4i", 0.35, 0, 0.7428], ["O", "4i", 0.4228, 0, 0.3781], ["Cl", "4i", 0.1121, 0, 0.9033]], "relaxed_in": "r²SCAN", "starting_structure": "a calculated one from the Materials Project"}, "values": {"gap_slope_with_pressure_meV_per_GPa": 14.8, "gap_slope_with_log_volume_eV": -1.4, "least_direct_gap_slope_with_log_volume_eV": -1.44, "log_moment_slope_with_log_volume": 0.01, "hydrostatic_bulk_modulus_GPa": 94.7}, "ground_state": {"method": "r²SCAN", "program": "dft", "energy_above_hull_meV_per_atom": 0, "band_gap_eV": 3.7, "magnetic_order": "antiferromagnetic", "kind_of_order_is_decided_in_this_method": false}, "notes_on_the_results": {"notes": ["With 2% less and more volume (steps of 0.02 in ln V), and the shape and atoms relaxed, in the same magnetic order, the pressure changes by +2.01 and −1.78 GPa, which is a bulk modulus of 94.7 GPa. Each 1% of volume changes a by 0.24%, b by 0.22% and c by 0.47%, and the angles too.", "The r²SCAN gap changes by +28 meV when squeezed and by −28 meV when stretched, so dE/d ln V is −1.40 eV and dE/dP is 14.8 meV per GPa.", "The least direct gap changes by +29 meV when squeezed and by −29 meV when stretched, so its dE/d ln V is −1.44 eV and its dE/dP is 15.2 meV per GPa.", "The integral of the spin density's size, which is 1.18 μB per atom, changes by −0.02% when squeezed and by +0.02% when stretched, so d ln m/d ln V is 0.01.", "The remaining notes are on the crystal's structure and ground state.", "The magnetic order is undecided, since the lowest states are too close to rank with confidence.", "The gap depends on the order: in r²SCAN and on the same k-points, another state, with a net moment of 7.0 μB per formula unit, has a gap that is 0.07 eV narrower."]}, "run_times": {"this_property": ["r²SCAN relaxation in a fixed cell, 9 runs (24 atoms, 120 k-points, spin-polarised): from 67 s (3 steps) to 2.7 min (5 steps) on 16 vCPUs (Intel Xeon), summing to 17 min.", "r²SCAN single point with band energies, 3 runs (24 atoms, 120 k-points, bands at 40 k-points, spin-polarised): 42 to 58 s each on 16 vCPUs (Intel Xeon), summing to 2.6 min.", "Together these used 5.1 vCPU-hours."]}}